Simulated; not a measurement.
{"formula": "MoH5C9O3F3", "space_group": "P1", "property": "electric field gradients and quadrupole couplings", "method": {"name": "r²SCAN+rVV10", "program": "dft", "known_error": "In our tests on 74 crystals, 83 quadrupole couplings of various elements lay typically 10% from the measured ones, and within 25% four times in five, though small ones can be far off."}, "notes": ["The gradients are for atoms at rest. Vzz is the tensor's principal value of largest size. A coupling is the size of eQVzz/h, for the isotope's tabulated quadrupole moment Q (Stone, IAEA, INDC(NDS)-0833, 2021). A site's number counts its element's sites in the structure's order.", "Our tests had no ²H. Where water or a CH₃, NH₃ or NH₄ group turns, a measured coupling is an average, and can be far smaller.", "The remaining notes are on the crystal's structure and ground state.", "In a crystal of molecules, the gap in r²SCAN+rVV10 was typically 35 to 45% narrower than by G₀W₀ in our tests."], "caution": "Some of these results are doubtful; see the notes after them.", "structure": {"cell": {"a": 6.315, "b": 6.417, "c": 6.715, "alpha": 107.56, "beta": 97.57, "gamma": 106.9}, "sites": [["Mo", "1a", 0.0034, 0.0071, 0.0001], ["H", "1a", 0.1119, 0.399, 0.8274], ["H", "1a", 0.192, 0.7201, 0.6596], ["H", "1a", 0.4182, 0.1841, 0.8389], ["H", "1a", 0.6951, 0.0669, 0.6414], ["H", "1a", 0.7459, 0.6505, 0.5437], ["C", "1a", 0.0737, 0.213, 0.7702], ["C", "1a", 0.1166, 0.8539, 0.6823], ["C", "1a", 0.1522, 0.8496, 0.1566], ["C", "1a", 0.2176, 0.2667, 0.26], ["C", "1a", 0.2364, 0.0985, 0.7761], ["C", "1a", 0.7157, 0.6894, 0.9744], ["C", "1a", 0.8032, 0.1339, 0.1675], ["C", "1a", 0.8542, 0.0381, 0.6732], ["C", "1a", 0.8815, 0.8175, 0.6192], ["O", "1a", 0.245, 0.7585, 0.2412], ["O", "1a", 0.3355, 0.4108, 0.4162], ["O", "1a", 0.6895, 0.2121, 0.2639], ["F", "1a", 0.5092, 0.6799, 0.8705], ["F", "1a", 0.679, 0.6567, 0.1591], ["F", "1a", 0.7394, 0.4851, 0.8537]], "relaxed_in": "r²SCAN+rVV10", "starting_structure": "a measured one from the Crystallography Open Database"}, "values": {"sites": {"Mo": {"Vzz_1e21_V_per_m2": -4.23, "asymmetry": 0.97, "isotope": "95Mo", "quadrupole_coupling_size_MHz": 2.25, "highest_NQR_line_MHz": 0.598}, "H1": {"Vzz_1e21_V_per_m2": 2.98, "asymmetry": 0.04, "isotope": "2H", "quadrupole_coupling_size_MHz": 0.206, "highest_NQR_line_MHz": 0.157}, "H2": {"Vzz_1e21_V_per_m2": 2.92, "asymmetry": 0.05, "isotope": "2H", "quadrupole_coupling_size_MHz": 0.202, "highest_NQR_line_MHz": 0.154}, "H3": {"Vzz_1e21_V_per_m2": 2.93, "asymmetry": 0.05, "isotope": "2H", "quadrupole_coupling_size_MHz": 0.203, "highest_NQR_line_MHz": 0.155}, "H4": {"Vzz_1e21_V_per_m2": 2.96, "asymmetry": 0.04, "isotope": "2H", "quadrupole_coupling_size_MHz": 0.205, "highest_NQR_line_MHz": 0.156}, "H5": {"Vzz_1e21_V_per_m2": 2.89, "asymmetry": 0.03, "isotope": "2H", "quadrupole_coupling_size_MHz": 0.2, "highest_NQR_line_MHz": 0.151}, "C1": {"Vzz_1e21_V_per_m2": 2.61, "asymmetry": 0.35}, "C2": {"Vzz_1e21_V_per_m2": 2.7, "asymmetry": 0.28}, "C3": {"Vzz_1e21_V_per_m2": -6.43, "asymmetry": 0.1}, "C4": {"Vzz_1e21_V_per_m2": -6.34, "asymmetry": 0.04}, "C5": {"Vzz_1e21_V_per_m2": 2.62, "asymmetry": 0.34}, "C6": {"Vzz_1e21_V_per_m2": -5.0, "asymmetry": 0.05}, "C7": {"Vzz_1e21_V_per_m2": -6.42, "asymmetry": 0.11}, "C8": {"Vzz_1e21_V_per_m2": 2.61, "asymmetry": 0.26}, "C9": {"Vzz_1e21_V_per_m2": 3.2, "asymmetry": 0.3}, "O1": {"Vzz_1e21_V_per_m2": -1.36, "asymmetry": 0.5, "Vzz_axis": "towards a neighbouring C", "isotope": "17O", "quadrupole_coupling_size_MHz": 0.842, "highest_NQR_line_MHz": 0.242}, "O2": {"Vzz_1e21_V_per_m2": 1.52, "asymmetry": 0.12, "Vzz_axis": "at 88° to its shortest bond (to C)", "isotope": "17O", "quadrupole_coupling_size_MHz": 0.942, "highest_NQR_line_MHz": 0.282}, "O3": {"Vzz_1e21_V_per_m2": -1.11, "asymmetry": 0.75, "Vzz_axis": "towards a neighbouring C", "isotope": "17O", "quadrupole_coupling_size_MHz": 0.69, "highest_NQR_line_MHz": 0.19}, "F1": {"Vzz_1e21_V_per_m2": 26.3, "asymmetry": 0.03}, "F2": {"Vzz_1e21_V_per_m2": 26.7, "asymmetry": 0.05}, "F3": {"Vzz_1e21_V_per_m2": 26.1, "asymmetry": 0.03}}}, "ground_state": {"method": "r²SCAN+rVV10", "program": "dft", "energy_above_hull_meV_per_atom": 400, "magnetic_order": "none"}, "notes_on_the_results": {"notes": ["By Löwdin's projections, O1's p orbital along the axis of Vzz holds 1.57 electrons, and the two across it 1.49 each on average; O2's p orbital along the axis of Vzz holds 1.47 electrons, and the two across it 1.54 each on average; O3's p orbital along the axis of Vzz holds 1.57 electrons, and the two across it 1.49 each on average. These counts move charge from anions to cations, so they compare only between sites with like neighbours, and to about 0.03 electron. In our tests an imbalance of under 0.2 electron followed the gradient poorly.", "Where the asymmetry is near 1, Vzz's sign and axis say little."]}, "run_times": {"this_property": ["r²SCAN+rVV10 single point with electric field gradients (21 atoms, 180 k-points): 16 s on 16 vCPUs (AMD EPYC).", "r²SCAN+rVV10 single point (21 atoms, 180 k-points): 20 s on 16 vCPUs (AMD EPYC).", "Together these used 9.6 vCPU-minutes."]}}